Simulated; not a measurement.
{"formula": "BaLa2VN4", "space_group": "Cmcm", "property": "band gap", "method": {"name": "HSE06, without phonons or spin–orbit coupling", "program": "dft", "known_error": "In our tests HSE06 left no gap in two magnets that are measured to have one of about 1 eV or more."}, "notes": ["The calculation keeps the crystal's symmetry, so it could miss a gap that needs orbitals or charges to order, or atoms to pair."], "caution": "Some of these results are doubtful; see the notes after them.", "structure": {"cell": {"a": 3.579, "b": 12.758, "c": 12.47}, "sites": [["Ba", "4c", 0, 0.09, 0.25], ["La", "8f", 0, 0.3697, 0.0411], ["V", "4c", 0, 0.8193, 0.25], ["N", "4a", 0, 0, 0], ["N", "4c", 0, 0.3897, 0.25], ["N", "8f", 0, 0.2592, 0.6328]], "relaxed_in": "r²SCAN", "starting_structure": "a calculated one from the Alexandria database"}, "values": {"band_gap_eV": 0.0, "sizes_of_the_largest_moments_within_atomic_spheres_μB": {"V": 0.57}}, "ground_state": {"method": "r²SCAN", "program": "dft", "energy_above_hull_meV_per_atom": 86, "band_gap_eV": 0.0, "magnetic_order": "ferromagnetic", "kind_of_order_is_decided_in_this_method": false}, "notes_on_the_results": {"notes": ["It isn't counted as a half-metal in HSE06: the minority spin has a gap of 1.91 eV, but the Fermi level lies at or beyond its upper edge.", "HSE06's run for the gap ends with other moments than the ground state's: the net moment per formula unit goes from 0.42 to 0.97 μB.", "The remaining notes are on the crystal's structure and ground state.", "The magnetic order is undecided, since the lowest states are too close to rank with confidence. DFT often gives a metal weak moments that the real one lacks, so this one's may not be real."]}, "run_times": {"this_property": ["HSE06 single point with band energies (16 atoms, 96 k-points, bands at 6 k-points, spin-polarised): 3.2 min on 16 vCPUs (AMD EPYC).", "HSE06 single point with band energies (16 atoms, 96 k-points, bands at 6 k-points, spin-polarised): 3.0 min on 32 vCPUs (AMD EPYC).", "PBEsol+U single point, 2 runs (16 atoms, 12 k-points, spin-polarised): 10 to 14 s each on 4 vCPUs (Intel Xeon).", "PBEsol+U search for the lowest filling of the orbitals (16 atoms, 12 k-points, spin-polarised, light settings): 86 s on 4 vCPUs (Intel Xeon).", "Together these used 2.6 vCPU-hours."]}}